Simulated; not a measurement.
{"material": "amorphous Al₆₁Nb₃₉ oxide", "nominal_atomic_percent": {"Al": 21.11, "Nb": 13.49, "O": 65.4}, "how_its_cells_were_made": "The learned potential PET-MAD-S 1.6 cooled 6 melts of about 99 atoms (starting temperature 3200 to 3800 K) at 71 to 84 K/ps, with its pressure corrected to DFT's, to 45% of their starting temperature, and then to 300 K in a few ps. VASP, in r²SCAN+rVV10 without spin, then relaxed each glass's atoms and volume at 0 K. Springs kept the hot anions from pairing. So fast a quench leaves more disorder than a real glass has, and the composition may really crystallise or unmix.", "cell": "Number 6 of 6. One cell's values scatter about the glass's.", "atoms_in_the_cell": {"Al": 22, "Nb": 14, "O": 68}, "structure": {"method": "A learned potential's quench, last relaxed in r²SCAN+rVV10 by our DFT code.", "cubic_cell_side_angstrom": 10.848, "positions_angstrom": {"Al": [[4.36, 7.79, 1.52], [7.21, 6.69, 6.22], [9.42, 5.65, 8.2], [7.26, 1.05, 6.9], [3.21, 9.52, 4.8], [5.74, 5.05, 0.29], [1.41, 0.9, 5.25], [7.74, 3.13, 9.24], [2.59, 4.0, 0.34], [6.64, 0.37, 9.92], [8.59, 3.72, 6.23], [4.2, 1.34, 6.38], [0.53, 8.41, 4.75], [7.86, 8.41, 8.51], [1.21, 2.5, 2.27], [4.45, 10.8, 1.41], [5.94, 8.3, 10.38], [3.53, 1.03, 9.61], [6.09, 9.6, 5.98], [7.31, 4.09, 2.45], [2.88, 8.81, 9.79], [1.09, 7.4, 7.79]], "Nb": [[4.53, 7.33, 7.44], [0.97, 7.14, 0.61], [2.9, 6.29, 3.83], [1.6, 10.46, 2.37], [10.65, 3.86, 10.17], [9.83, 9.91, 6.69], [4.53, 2.92, 3.07], [5.54, 4.33, 5.49], [4.31, 3.82, 8.77], [8.97, 1.06, 1.61], [8.07, 8.89, 3.71], [10.26, 5.17, 3.79], [8.72, 6.75, 0.72], [1.23, 4.22, 6.65]], "O": [[8.6, 4.07, 7.98], [5.68, 0.42, 6.47], [6.23, 3.87, 9.79], [10.27, 6.04, 1.64], [7.4, 4.95, 5.82], [5.56, 3.55, 7.17], [10.2, 7.86, 0.01], [8.5, 5.02, 3.41], [1.42, 7.85, 9.45], [3.12, 2.72, 10.03], [4.99, 1.27, 2.48], [2.85, 4.36, 7.67], [7.91, 10.29, 6.46], [0.03, 0.52, 6.42], [7.82, 7.42, 4.78], [4.02, 4.83, 10.52], [2.99, 0.23, 5.76], [2.72, 10.41, 9.26], [6.72, 9.59, 9.34], [8.22, 2.6, 2.19], [10.69, 6.93, 4.14], [8.07, 7.96, 2.01], [7.24, 1.5, 8.64], [1.95, 6.18, 2.3], [8.44, 6.9, 7.54], [9.38, 9.35, 8.4], [1.36, 5.35, 10.72], [9.69, 9.24, 4.81], [8.64, 10.66, 2.88], [5.04, 0.71, 10.58], [0.4, 3.46, 8.52], [5.38, 6.27, 5.87], [2.72, 0.29, 1.01], [0.97, 3.01, 0.55], [4.46, 8.87, 5.91], [0.25, 3.72, 3.06], [2.74, 7.16, 7.25], [4.37, 7.21, 3.13], [0.83, 8.82, 1.96], [0.22, 5.89, 7.62], [6.49, 9.63, 4.23], [9.09, 2.82, 10.39], [4.49, 8.26, 9.19], [0.1, 0.96, 1.77], [4.04, 1.85, 8.06], [4.08, 4.77, 4.16], [4.94, 5.77, 8.34], [9.58, 5.49, 9.95], [4.39, 2.54, 5.05], [5.23, 9.25, 0.97], [2.85, 8.01, 0.58], [2.92, 3.34, 2.02], [1.71, 5.26, 5.18], [5.45, 6.82, 0.51], [6.35, 3.53, 3.94], [0.42, 8.5, 6.58], [7.54, 5.21, 0.97], [5.57, 3.99, 1.76], [2.3, 7.92, 4.68], [1.24, 10.04, 4.36], [7.59, 7.45, 10.05], [10.12, 4.34, 5.65], [1.79, 1.41, 3.53], [8.06, 2.17, 5.94], [7.9, 0.43, 0.27], [3.46, 9.91, 3.02], [1.5, 2.57, 5.98], [6.5, 8.2, 7.15]]}}, "density": {"method": "The volume that VASP's r²SCAN+rVV10 gave after the learned potential's quench.", "known_error": "It was 4% from the measured density (root mean square) in 45 oxide glasses and dense films.", "g_per_cm3": 3.88}, "thermal_conductivity": {"method": "Calculated by the harmonic theory of Allen and Feldman, in r²SCAN+rVV10 without spin, by our plane-wave PAW DFT code. That relaxed the cell's atoms again at its volume, to 0.003 eV/Å, and found its force constants by perturbation theory, at 500 eV and Γ. They were interpolated to 4×4×4 wavevectors, with the long-ranged forces of the Born charges. A mode's diffusivity sums its couplings to the others by the heat flux, and we gave that sum's delta function a Gaussian's standard deviation of 1.3 meV, which is four spacings of the lower half of the modes. The modes have Bose–Einstein statistics, and the structure is frozen at every temperature. Anharmonicity, the long free paths of sound waves, any electrons' heat and a film's interfaces are left out.", "known_error": "It usually reads low, and it failed its check on films. For about 55 bulk oxide glasses at room temperature, it gave a median 0.8 of the measured value, and 0.65 to 1.1 for eight in ten. About a quarter of those were measured as diffusivities, which we multiplied by our own heat capacities. For 19 oxide and nitride films the median was 0.8 too, but that range was 0.5 to 1.6, and it predicted the changes between one laboratory's films no better than assuming none. In–Zn and In–Ga–Zn oxides read 0.45 to 0.75, and no oxide of Hf or Zr could be checked. Other temperatures are nearly unchecked, and the cold values can be much lower still, as Si₃N₄'s was at 100 K.", "at_300_k_w_per_m_k": 1.07, "along_x_y_and_z_at_300_k_w_per_m_k": [1.06, 1.11, 1.03], "by_temperature_w_per_m_k": {"100 K": 0.47, "150 K": 0.695, "200 K": 0.86, "250 K": 0.981, "300 K": 1.07, "400 K": 1.18, "500 K": 1.25, "600 K": 1.29}}, "dielectric_response": {"method": "Perturbation theory in r²SCAN+rVV10 by our DFT code, on a shifted 2×2×2 mesh, with the ions' part from the harmonic modes at Γ. One soft mode can dominate that part in a cell.", "known_error": "These weren't themselves checked against measurements. In 356 oxide cells both constants were a median 2% above those of a method in VASP, whose static constant erred by about 25% against measured oxides. That one was 1.6 to 1.8 times too high for five of nine films with much La or Zr, and only 0.4 to 0.6 of the four highest measured constants, those of Nb₂O₅, SrTa₂O₆, LaLuO₃ and a bismuth borate.", "electronic_dielectric_constant": 3.64, "static_dielectric_constant": 13.3, "mean_born_charges_e": {"Al": 3.08, "Nb": 5.43, "O": -2.11}}, "run_times": ["r²SCAN+rVV10 relaxation, perturbation theory with a field and Allen–Feldman sums in our DFT code (104 atoms): 497 s on 16 vCPUs (AMD EPYC)."]}